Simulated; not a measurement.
{"formula": "Sr3Ga4Al2", "space_group": "C2/m", "property": "optical response and colour of a metal", "method": {"name": "r²SCAN", "program": "dft", "known_error": "In our tests on 21 metals, its reflectance near 633 nm missed the measured one by 4 percentage points in the median, but by 19 to 28 in copper, TiN and AuAl₂, and in an earlier test by 38 in VN."}, "notes": ["The spectrum is that of independent particles, without local fields or spin–orbit coupling. The free electrons' damping isn't calculated, but taken as 0.1 eV. The transitions between bands are smeared by 0.1 eV, and their lifetimes, which would smooth peaks and dips, are left out.", "A reflectance is a flat surface's at normal incidence, and the colour is that of its mirror reflection in daylight. They and ε are means over polarisations. The film is free-standing and has that mean ε, and the sunlight is AM1.5G. The sphere is far smaller than the wavelength, and a value for a range is a mean over photon energy.", "The lowest plasmon is taken as the first energy at which ε₁ rises through zero with an ε₂ under 2, or under 5 if that zero is sharp. The strongest peak of energy loss can lie far higher. Over 8 eV ε₁ often grazes zero, so the plasmon can be many eV wide, and another zero could have counted. Its energy hasn't been tested against measurement."], "caution": "The crystal's structure or ground state is in some doubt; see the notes after the results.", "values": {"unscreened_plasma_energy_of_free_electrons_eV": 2.8, "least_unscreened_plasma_energy_over_polarisations_eV": 2.04, "polarisation_of_plasmon_and_onset": "in the direction in which the crystal conducts best", "lowest_plasmon_eV": 12.11, "interband_onset_eV": null, "reflectance_percent": {"450 nm": 57, "550 nm": 57, "633 nm": 54, "650 nm": 53}, "permittivity_at_633_nm": {"ε1": 6.9, "ε2": 26}, "interband_ε2": {"0.5 eV": 44, "0.75 eV": 24, "1 eV": 19, "1.25 eV": 18, "1.5 eV": 21, "2 eV": 26, "3 eV": 15, "5 eV": 4.3}, "colour_CIELAB": {"L*": 80, "a*": -2, "b*": 0, "C*": 2}, "sunlight_absorbed_by_an_opaque_piece_percent": 46, "daylight_through_a_10_nm_film_percent": 18, "width_of_hyperbolic_range_eV": 0.0, "absorption_of_a_small_sphere_in_water_um2_per_um3": {"400 to 700 nm": 13, "700 to 1350 nm": 4.8}, "mean_interband_ε2_from_800_to_2500_nm": 23}, "structure": {"cell": {"a": 11.472, "b": 4.528, "c": 8.971, "beta": 105.56}, "sites": [["Sr", "2a", 0, 0, 0], ["Sr", "4i", 0.3736, 0, 0.3124], ["Ga", "4i", 0.1031, 0, 0.4308], ["Ga", "4i", 0.2746, 0, 0.9409], ["Al", "4i", 0.3277, 0, 0.6711]], "relaxed_in": "r²SCAN", "starting_structure": "a calculated one from the Alexandria database"}, "ground_state": {"method": "r²SCAN", "program": "dft", "energy_above_hull_meV_per_atom": 39, "magnetic_order": "none"}, "notes_on_the_results": {"notes": ["The free electrons' plasma energy is 2.80 eV (3.5 along b, 2.7 at 25° from a and 2.0 at 41° from c). The plasmon is given for light polarised in the direction in which the crystal conducts best. That polarisation's ε₁ first rises through zero at 0.96 eV, but with an ε₂ of 18 that is too damped to count as a plasmon. The lowest zero that is sharp, or has little loss, is the plasmon at 12.11 eV.", "Up to 8 eV, the mean ε₂ of the transitions between bands has a local peak of 26 at 2.1 eV. For light polarised in the direction in which the crystal conducts best, the ε₂ of the transitions between bands is already over 1 at 0.3 eV, the lowest energy that is looked at, so no onset is given. A clear window, in which it stays under 1 just above the plasmon, is looked for only where the plasmon lies under 5 eV.", "At 633 nm, depending on the polarisation, the reflectance runs from 51 to 58%, a contrast of 7 points.", "The absorption of a small sphere of it in water has no strong, clear peak between 0.5 and 5 eV, but rises to 120 μm² per μm³ by 5 eV. The sphere's plasmon needs ε₁ near −3.5 and a small ε₂.", "From 0.3 eV, the lowest energy that is looked at, to 0.95 eV, ε₁ is negative for one polarisation and positive for another, and that is the widest of several such stretches. But to count as hyperbolic it has to be larger in size than ε₂ in both, and no such range is 0.05 eV wide. Within that stretch it comes nearest at 0.74 eV, where ε is −9.7 + 25i along b and 7.6 + 19i at 36° from a.", "The remaining notes are on the crystal's structure and ground state.", "Another structure of this formula, one from Alexandria in space group P-6m2, lies 26 meV per atom below the crystal."]}, "run_times": {"this_property": ["r²SCAN single point with independent-particle optics (9 atoms, 288 k-points, 144-point k-mesh for the optics, 123 bands, k·p interpolation between the k-points): 92 s on 4 vCPUs (AMD EPYC)."]}}